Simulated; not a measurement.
{"material": "amorphous SiO₂/largely crystalline HfO₂ with an oxide layer of 75% Ho and 25% Ti", "family": "dipole layers between amorphous silica and largely crystalline hafnia", "design": {"dopant": "Ti", "codopant": "Ho", "share": 75}, "added_cations_1e14_per_cm2": {"Ho": 5.44, "Ti": 1.81}, "method": "Learned potentials made this structure. NEP89 quenched the two films, and PET-MAD relaxed them, and then, with every mass set to 25 u, melted the middle of the stack at 5000 K, held it at 3200 K for 4.5 ps, cooled it to 1400 K in 9 ps and then to 100 K, and relaxed it. r²SCAN in our DFT code at 500 eV (PAW, Γ point, dipole correction) then relaxed it for up to 12 steps, towards 0.12 eV/Å. Atoms tagged 0 stayed where the potentials put them, and those tagged 2 moved as one body. The undoped stacks' and crystalline oxides' values were calculated beforehand in our DFT code, with the same PAW files. A threshold shift is the vacuum step of a blank, which is the same stack with a layer of HfO₂, less this stack's. The learned potential is poor for open 4f shells, so it melted Y in place of Ho, and only the DFT relaxation tells the two apart. There Ho is trivalent, with its 4f electrons held in the core, so their levels are left out of the gap.", "check_against_measurements": "This method missed its check: for six elements, differences between mean shifts were 0.32 V off, where 0.25 was allowed and predicting no change gives 0.44. That supports a large change's direction, and not its size. The other quantities are unchecked. No measured shift was compared for Ho. Measured with Ti alone, in other stacks: about +0.25 V for 1 nm of its oxide (Maeng et al., Applied Physics Letters 96, 082905, 2010).", "limits": "There is no silicon channel, gate metal or fixed charge, and the layer was put at the interface by hand. The potentials have no explicit long-range electrostatics. PET-MAD's energies favour large dipoles more than r²SCAN's do, so it probably exaggerates differences between layers. The slab's free faces can set its gap. The melt's height is fixed by an assumed volume for each oxide, which the added thickness mostly repeats.", "note": "This is one small glass. Its step scatters from glass to glass by 0.6 to 1.2 V, depending on the layer, so only the mean of many is a prediction. A state's shares are as our DFT code divides it among the atoms, and another division would give other shares.", "caution": "Some of these results are doubtful; see the notes after them.", "zero_of_the_shifts": "The blank only adds HfO₂ to HfO₂, which should shift nothing, yet its vacuum step lies 0.26 ± 0.05 V from that of the stack with no layer, for an unknown cause. So the zero of these shifts is unsure by about that much, and those from the blank were mostly more negative than the measured ones. This layer's mean shift is negative from the blank and positive from the stack with no layer, so the calculation doesn't show which way it moves a threshold.", "threshold_shift_of_all_cells_V": {"mean": -0.199, "standard_error": 0.074, "cells": 127, "mean_from_the_stack_with_no_layer": 0.061}, "r2SCAN": {"vacuum_step_hafnia_less_silica_eV": -1.24, "slab_gap_eV": 3.262, "highest_filled_state_shares": {"O": 0.95, "Si": 0.0, "Hf": 0.03, "Ti": 0.0, "Ho": 0.01}, "lowest_empty_state_shares": {"O": 0.23, "Si": 0.01, "Hf": 0.03, "Ti": 0.7, "Ho": 0.02}, "threshold_shift_V": 0.466, "largest_force_left_eV_per_angstrom": 0.099, "dopants": {"Ho": {"effective_coordination_number": 5.33, "oxygen_bond_angstrom": 2.242, "share_of_its_oxygens_on_Si": 0.33, "share_of_its_oxygens_on_Hf": 0.79}, "Ti": {"effective_coordination_number": 4.9, "oxygen_bond_angstrom": 1.915, "share_of_its_oxygens_on_Si": 0.27, "share_of_its_oxygens_on_Hf": 0.91}}, "Si_O_Si_bridges": 41, "oxygens_on_one_Si": 14, "O_O_bonds": 0}, "structure_from_the_learned_potentials": {"cell_angstrom": [10.5, 10.5, 29.0], "elements": "O O O O O O Si O O O O Si O Si O O O O O O Si Si O O O Si O O Si Si O O Si O O O Si Si O O O Si O Si O Si O O O O O Si Si Si O O Si Si O Si O Si O Si O O O Si O O O Si O O O Hf O O O Hf Hf Hf O O O Hf Hf O O O O O O O O O O O Hf O O Hf O Hf O Hf O O Hf Hf O O Hf O O Hf Hf Hf O O O O O Hf Hf Hf O O O O O O Hf O O O Hf Hf O O Hf Hf O O O O O O O O Ti O O Ti Ho O Ho O Ho Ho O Ho O O Ho", "tags": "100011010110110101000100011010111101001101001011100110001101101100100010121122221211212212122221111112212112212121122112222121111212211211122212111111111111111111111", "positions_angstrom": [[7.718, 4.688, 12.464], [0.661, 9.747, 8.21], [6.392, 0.08, 5.945], [7.056, 6.276, 7.834], [10.298, 1.581, 11.573], [6.766, 4.319, 9.857], [3.548, 4.322, 8.456], [0.209, 9.899, 13.206], [1.014, 5.761, 5.587], [1.242, 10.0, 10.757], [4.137, 9.105, 12.978], [2.032, 4.522, 5.886], [4.873, 8.371, 10.484], [6.19, 9.242, 9.955], [0.21, 8.219, 6.092], [8.757, 1.781, 9.368], [8.786, 9.761, 6.934], [3.503, 5.531, 9.536], [6.623, 9.384, 8.359], [3.448, 2.837, 9.104], [7.683, 5.137, 8.765], [4.275, 9.876, 14.429], [4.848, 4.446, 7.487], [6.923, 8.059, 6.009], [3.56, 4.6, 5.234], [10.206, 6.549, 9.574], [5.475, 3.364, 12.039], [0.083, 6.417, 7.998], [1.846, 9.622, 9.327], [8.781, 2.547, 7.959], [7.313, 8.199, 10.523], [2.933, 3.334, 13.647], [0.799, 0.356, 12.062], [2.739, 5.616, 17.594], [0.452, 0.403, 5.831], [4.083, 4.098, 15.96], [10.4, 6.648, 6.388], [6.131, 1.59, 6.512], [1.036, 6.017, 10.352], [8.688, 7.852, 12.689], [1.228, 3.154, 5.437], [2.615, 4.192, 16.696], [7.602, 1.926, 7.071], [0.953, 1.858, 6.398], [9.898, 8.008, 10.238], [5.069, 4.354, 5.88], [8.834, 5.726, 9.78], [6.058, 0.133, 10.739], [7.717, 2.291, 11.547], [2.431, 1.623, 7.007], [10.278, 2.245, 7.452], [2.645, 1.808, 13.887], [8.874, 1.306, 10.889], [3.51, 1.493, 8.199], [5.62, 2.829, 5.56], [5.017, 1.381, 7.665], [4.499, 7.853, 11.985], [6.89, 3.773, 11.396], [8.871, 6.285, 5.902], [2.528, 6.658, 10.204], [2.113, 1.137, 12.526], [7.275, 6.494, 6.243], [7.163, 1.989, 14.241], [8.715, 8.57, 11.203], [2.263, 4.556, 7.498], [8.531, 4.134, 7.827], [2.495, 2.878, 17.625], [10.399, 9.663, 6.764], [6.222, 5.468, 5.488], [3.064, 0.186, 9.009], [8.701, 10.214, 11.191], [7.186, 9.444, 6.824], [2.186, 0.082, 18.136], [4.122, 10.319, 23.754], [10.485, 9.15, 19.386], [3.162, 7.643, 16.561], [9.358, 2.672, 21.752], [7.618, 7.879, 23.708], [7.624, 10.321, 23.757], [5.869, 3.92, 23.336], [5.672, 4.434, 19.886], [7.62, 1.261, 22.231], [5.136, 7.803, 16.907], [9.45, 5.616, 18.416], [4.119, 2.626, 23.704], [9.279, 7.414, 19.388], [4.124, 6.506, 22.23], [9.371, 0.142, 21.943], [9.533, 2.834, 14.772], [4.118, 5.069, 23.762], [7.594, 6.763, 20.194], [2.364, 2.666, 21.751], [0.624, 5.066, 23.766], [9.366, 7.92, 21.751], [5.873, 0.143, 21.939], [5.595, 9.73, 18.463], [7.704, 3.459, 16.278], [5.679, 2.947, 18.306], [2.412, 5.723, 19.581], [7.607, 7.629, 15.329], [7.348, 0.714, 17.374], [5.873, 9.171, 23.329], [5.867, 2.669, 21.748], [7.375, 6.508, 13.764], [7.619, 5.071, 23.766], [9.476, 4.058, 19.787], [7.593, 1.013, 20.11], [0.614, 2.624, 23.707], [9.368, 3.921, 23.341], [5.943, 1.043, 19.05], [5.872, 5.39, 21.946], [3.672, 3.994, 19.869], [7.621, 6.509, 22.236], [4.328, 6.336, 20.17], [8.362, 10.008, 15.249], [2.374, 9.168, 23.329], [0.625, 6.503, 22.234], [8.49, 1.364, 15.83], [1.103, 4.071, 19.755], [2.38, 7.915, 21.744], [7.613, 2.628, 23.709], [4.128, 7.877, 23.702], [9.372, 5.394, 21.954], [1.878, 9.426, 19.718], [4.12, 1.257, 22.229], [6.807, 9.131, 16.532], [0.64, 6.622, 20.173], [9.517, 2.808, 18.311], [0.818, 1.139, 20.122], [0.629, 7.874, 23.701], [8.02, 8.402, 18.122], [2.372, 5.388, 21.944], [9.372, 9.172, 23.334], [7.564, 4.026, 20.18], [4.066, 1.213, 20.056], [0.622, 10.315, 23.76], [5.938, 4.265, 16.732], [2.398, 2.417, 19.523], [2.671, 7.904, 18.764], [2.369, 0.14, 21.94], [0.62, 1.256, 22.234], [2.37, 3.92, 23.337], [10.221, 0.641, 16.794], [5.873, 7.918, 21.744], [2.369, 8.064, 9.379], [6.247, 4.959, 14.707], [3.248, 9.516, 15.605], [8.877, 5.396, 14.676], [5.791, 9.812, 14.891], [0.976, 8.698, 16.171], [1.446, 10.486, 16.434], [6.006, 5.54, 18.22], [1.835, 1.29, 15.185], [8.019, 3.688, 14.229], [5.869, 1.254, 12.572], [1.301, 4.426, 15.851], [4.132, 5.058, 13.794], [4.119, 0.978, 14.009], [9.828, 4.422, 16.507], [5.825, 7.691, 19.173], [3.238, 6.624, 14.956], [9.423, 0.626, 18.928], [5.544, 6.869, 12.767], [3.172, 6.906, 11.705], [9.808, 8.615, 14.613]]}, "structure_after_r2SCAN": {"cell_angstrom": [10.5, 10.5, 29.0], "elements": "O O O O O O Si O O O O Si O Si O O O O O O Si Si O O O Si O O Si Si O O Si O O O Si Si O O O Si O Si O Si O O O O O Si Si Si O O Si Si O Si O Si O Si O O O Si O O O Si O O O Hf O O O Hf Hf Hf O O O Hf Hf O O O O O O O O O O O Hf O O Hf O Hf O Hf O O Hf Hf O O Hf O O Hf Hf Hf O O O O O Hf Hf Hf O O O O O O Hf O O O Hf Hf O O Hf Hf O O O O O O O O Ti O O Ti Ho O Ho O Ho Ho O Ho O O Ho", "tags": "100011010110110101000100011010111101001101001011100110001101101100100010121122221211212212122221111112212112212121122112222121111212211211122212111111111111111111111", "positions_angstrom": [[7.806, 4.877, 12.287], [0.661, 9.747, 8.21], [6.392, 0.08, 5.945], [7.056, 6.276, 7.834], [10.384, 1.703, 11.448], [6.725, 4.342, 9.808], [3.548, 4.322, 8.456], [0.36, 10.166, 13.215], [1.014, 5.761, 5.587], [1.24, 9.991, 10.745], [4.076, 9.282, 12.8], [2.032, 4.522, 5.886], [4.873, 8.492, 10.374], [6.218, 9.337, 9.946], [0.21, 8.219, 6.092], [8.737, 1.737, 9.322], [8.786, 9.761, 6.934], [3.488, 5.539, 9.528], [6.623, 9.384, 8.359], [3.448, 2.837, 9.104], [7.683, 5.137, 8.765], [4.338, 10.15, 14.158], [4.848, 4.446, 7.487], [6.923, 8.059, 6.009], [3.56, 4.6, 5.234], [10.198, 6.573, 9.559], [5.571, 3.46, 12.064], [0.083, 6.417, 7.998], [1.852, 9.624, 9.31], [8.781, 2.547, 7.959], [7.335, 8.306, 10.557], [2.954, 3.618, 13.331], [0.9, 0.503, 11.965], [2.96, 5.927, 17.269], [0.452, 0.403, 5.831], [4.243, 4.339, 15.638], [10.4, 6.648, 6.388], [6.131, 1.59, 6.512], [1.018, 6.074, 10.376], [8.899, 7.998, 12.587], [1.228, 3.154, 5.437], [2.776, 4.531, 16.347], [7.602, 1.926, 7.071], [0.953, 1.858, 6.398], [9.881, 8.079, 10.086], [5.069, 4.354, 5.88], [8.833, 5.739, 9.776], [6.141, 0.231, 10.724], [7.82, 2.425, 11.489], [2.431, 1.623, 7.007], [10.278, 2.245, 7.452], [2.734, 2.09, 13.588], [8.937, 1.392, 10.853], [3.51, 1.493, 8.199], [5.62, 2.829, 5.56], [5.017, 1.381, 7.665], [4.495, 8.009, 11.876], [6.94, 3.868, 11.351], [8.871, 6.285, 5.902], [2.52, 6.679, 10.182], [2.224, 1.336, 12.26], [7.275, 6.494, 6.243], [7.34, 2.285, 14.111], [8.784, 8.683, 11.114], [2.263, 4.556, 7.498], [8.531, 4.134, 7.827], [2.59, 3.226, 17.271], [10.399, 9.663, 6.764], [6.222, 5.468, 5.488], [3.064, 0.186, 9.009], [8.771, 10.315, 11.204], [7.186, 9.444, 6.824], [2.377, 0.406, 17.791], [4.315, 10.706, 23.387], [10.683, 9.511, 19.056], [3.321, 7.914, 16.261], [9.551, 3.06, 21.385], [7.811, 8.266, 23.341], [7.817, 10.709, 23.389], [6.062, 4.308, 22.969], [5.856, 4.792, 19.556], [7.814, 1.649, 21.864], [5.296, 8.155, 16.604], [9.648, 5.97, 18.054], [4.312, 3.014, 23.336], [9.476, 7.782, 18.998], [4.317, 6.894, 21.863], [9.564, 0.53, 21.575], [9.732, 3.138, 14.56], [4.311, 5.457, 23.395], [7.803, 7.136, 19.823], [2.557, 3.054, 21.384], [0.817, 5.453, 23.399], [9.559, 8.308, 21.384], [6.066, 0.531, 21.572], [5.77, 10.046, 18.177], [7.9, 3.793, 16.057], [5.845, 3.27, 18.023], [2.597, 6.075, 19.243], [7.689, 7.951, 15.079], [7.459, 1.058, 17.076], [6.066, 9.559, 22.961], [6.06, 3.057, 21.381], [7.459, 6.773, 13.574], [7.812, 5.458, 23.399], [9.661, 4.426, 19.438], [7.798, 1.371, 19.766], [0.807, 3.011, 23.34], [9.561, 4.308, 22.974], [6.128, 1.366, 18.745], [6.066, 5.778, 21.579], [3.858, 4.346, 19.519], [7.814, 6.897, 21.869], [4.526, 6.704, 19.81], [8.472, 10.327, 14.972], [2.568, 9.556, 22.962], [0.818, 6.891, 21.866], [8.689, 1.666, 15.608], [1.285, 4.431, 19.412], [2.573, 8.303, 21.377], [7.806, 3.015, 23.342], [4.321, 8.264, 23.335], [9.565, 5.781, 21.587], [2.081, 9.766, 19.378], [4.314, 1.645, 21.862], [6.917, 9.494, 16.228], [0.818, 6.982, 19.81], [9.717, 3.137, 17.988], [1.009, 1.501, 19.769], [0.822, 8.262, 23.333], [8.202, 8.76, 17.742], [2.566, 5.776, 21.576], [9.565, 9.56, 22.967], [7.756, 4.39, 19.839], [4.232, 1.559, 19.71], [0.815, 10.703, 23.392], [6.103, 4.554, 16.443], [2.58, 2.781, 19.168], [2.84, 8.224, 18.441], [2.562, 0.528, 21.573], [0.813, 1.643, 21.866], [2.563, 4.307, 22.969], [10.371, 0.85, 16.55], [6.067, 8.306, 21.377], [2.372, 8.069, 9.337], [6.388, 5.223, 14.47], [3.395, 9.825, 15.394], [9.009, 5.7, 14.475], [5.912, 10.158, 14.472], [1.144, 8.907, 15.93], [1.596, 10.735, 16.125], [6.176, 5.872, 17.877], [1.945, 1.586, 14.91], [8.199, 3.984, 14.038], [6.094, 1.334, 12.586], [1.483, 4.854, 15.501], [4.267, 5.245, 13.531], [4.194, 1.254, 13.741], [10.034, 4.73, 16.208], [6.029, 8.003, 18.815], [3.478, 6.89, 14.676], [9.644, 0.976, 18.659], [5.62, 7.096, 12.618], [3.22, 6.977, 11.647], [9.89, 8.833, 14.5]]}, "notes_on_the_results": {"known_limit": "Where our DFT code holds a lanthanide's 4f shell in the core, it uses pslibrary's PAW files with an added f projector. That projector was set by agreement with VASP, so a repeat in VASP isn't wholly independent. "}, "run_times": ["melt and quench of 2 cells with the learned potential PET-MAD, 64 runs (165 atoms): 2,099 to 6,058 s each on 4 vCPUs (AMD EPYC, Intel Xeon).", "r²SCAN relaxation in our DFT code, 128 runs (165 atoms): 140 to 911 s each on 16 vCPUs (AMD EPYC, Intel Xeon).", "HSE06 single point in our DFT code, 4 runs (165 atoms): 481 to 736 s each on 16 vCPUs (AMD EPYC)."]}